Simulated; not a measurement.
{"formula": "MnSb2Te4", "space_group": "C2/m", "property": "surface energy and band edges", "of": {"face": "(0 1 0)", "termination": "MnSb2Te4, with MnSb2Te4 at 2.12 Å beneath it as cut"}, "method": {"name": "r²SCAN+rVV10 on a slab", "program": "dft", "known_error": "Magnets with a gap are untested, and on ten faces of other crystals ionisation energies were on average 0.8 eV too low in r²SCAN and 0.4 eV off in HSE06, and up to 1.7 and 1.1 too low."}, "notes": ["The slab was started in the crystal's magnetic order, and no other was tried at the face.", "The band edges are the crystal's own, and leave out the face's states in the gap.", "The moments are sizes, for each element's outermost atoms, however deep those lie. Each is within a sphere whose radius is about 0.4 of its atom's shortest bond, so a change in that bond at the face changes the value by that alone.", "The cut breaks 7.8 Sb–Te (2.94 to 3.26 Å) and 3.9 Mn–Te (2.92 to 2.95 Å) bonds per nm², for the two new faces together.", "The slab's atoms weren't shaken in DFT, so any distortion that orders the orbitals at the face may have been missed. In our tests with a U on six faces whose ions have a choice of orbitals, shaking lowered two surface energies, by 12 and 23%.", "The slab is bare and stoichiometric. A learned potential (PET-OMat) chose its cut and starting positions, from which r²SCAN+rVV10 relaxed it, with its middle held. A reconstruction may have been missed.", "The values leave out spin–orbit coupling.", "The remaining notes are on the crystal's structure and ground state.", "Without a U, the gap in r²SCAN+rVV10 of a compound with moments on an open d shell can be several times too narrow.", "r²SCAN+rVV10 can choose the wrong magnetic order, or give one to a crystal that really has none."], "caution": "Some of these results are doubtful; see the notes after them.", "structure": {"cell": {"a": 14.109, "b": 4.247, "c": 16.138, "beta": 115.37}, "sites": [["Mn", "2a", 0, 0, 0], ["Mn", "2d", 0, 0.5, 0.5], ["Sb", "4i", 0.1507, 0, 0.3789], ["Sb", "4i", 0.2229, 0, 0.8666], ["Te", "4i", 0.1571, 0, 0.5601], ["Te", "4i", 0.1601, 0, 0.1777], ["Te", "4i", 0.3866, 0, 0.0476], ["Te", "4i", 0.4906, 0, 0.3187]], "relaxed_in": "r²SCAN+rVV10", "starting_structure": "a guess, made by putting other elements into another crystal's structure, and relaxing or resizing it with learned potentials", "slab": {"atoms": 140, "thickness_A": 21.2, "surface_cell": {"a": 14.11, "b": 16.14, "gamma": 115.4}}}, "values": {"surface_energy_J_per_m2": 0.45, "ionisation_energy_eV": 4.93, "electron_affinity_eV": 4.2, "gap_at_face_eV": 0.58, "empty_surface_states_below_conduction_bottom_eV": 0.14, "tensile_surface_stress_averaged_over_directions_N_per_m": 0.4, "outer_atoms_move_out_from_slab_middle_A": {"Mn": -0.35, "Sb": {"least": -0.31, "greatest": -0.2}, "Te": {"least": -0.05, "greatest": 0.43}}, "moment_within_spheres_of_topmost_atoms_μB": {"Mn": 4.35}, "their_moment_within_spheres_in_the_crystal_μB": {"Mn": 4.38}}, "ground_state": {"method": "r²SCAN+rVV10", "program": "dft", "energy_above_hull_meV_per_atom": 15, "magnetic_order": "antiferromagnetic"}, "notes_on_the_results": {"notes": ["HSE06 wasn't run on this slab, and so gives no band edges, but it gives the crystal a gap of 0.99 eV.", "The surface stress isn't converged with thickness: a thinner slab gives 0.7 N/m.", "The remaining notes are on the crystal's structure and ground state.", "Another structure of this formula, one built by analogy in space group R-3m, lies 7 meV per atom below the crystal."]}, "run_times": {"this_property": ["The learned potential PET-OMat, first guess at the structure, which DFT may not use (28 atoms): 10 s on 4 vCPUs (Intel Xeon).", "The learned potential PET-OMat, screening and relaxations of candidate slabs, 4 runs: from 83 s (at most 96 atoms, 1 face) to 5.0 min (at most 96 atoms, 13 faces) on 16 vCPUs, summing to 11 min.", "r²SCAN+rVV10 single point, 11 runs (spin-polarised): from 17 s (28 atoms, 42 k-points) to 11 min (112 atoms, 7 k-points, cell with vacuum) on 16 vCPUs, summing to 32 min.", "r²SCAN+rVV10 single point, 3 runs (26 k-points, spin-polarised, cell with vacuum): from 14 min to 16 min (both of those: 112 atoms) on 32 vCPUs (Intel Xeon), summing to 45 min.", "r²SCAN+rVV10 relaxation in a fixed cell, 5 runs (spin-polarised, cell with vacuum): from 82 s (28 atoms, 12 k-points, 5 steps) to 5.8 min (84 atoms, 4 k-points, 7 steps) on 16 vCPUs, summing to 16 min.", "r²SCAN+rVV10 relaxation in a fixed cell, 2 runs (spin-polarised, cell with vacuum): 7.1 min (140 atoms, 4 k-points, 8 steps) and 12 min (112 atoms, 9 k-points, 7 steps) on 32 vCPUs (Intel Xeon).", "r²SCAN+rVV10 single point with band energies, 4 runs (spin-polarised): from 9 s (28 atoms, 15 k-points, bands at 1 k-point) to 15 min (140 atoms, 4 k-points, bands at 14 k-points, cell with vacuum) on 16 vCPUs, summing to 25 min.", "HSE06 single point with band energies (28 atoms, 4 k-points, bands at 6 k-points, spin-polarised): 80 s on 32 vCPUs (Intel Xeon).", "PBEsol+U single point (28 atoms, 4 k-points, spin-polarised): 18 s on 4 vCPUs (AMD EPYC).", "HSE06 single point, 2 runs (28 atoms, spin-polarised): 48 s (4 k-points) and 6.5 min (8 k-points, cell with vacuum) on 16 vCPUs.", "Together these used 59 vCPU-hours.", "These runs were for 4 cuts of its faces together."]}}